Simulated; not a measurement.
{"formula": "Pt3Sn4", "space_group": "R-3m", "property": "Mössbauer parameters", "of": {"nucleus": "119Sn"}, "method": {"name": "r²SCAN", "program": "dft", "known_error": "In our tests its isomer shifts missed 27 measured ones by 0.12 mm/s on average, and its splittings were typically a quarter off, and too large for tin(II)."}, "notes": ["The parameters are for atoms at rest. Velocities are for the γ ray of 23.87 keV. The splitting has the sign of eQVzz, for the excited level's tabulated quadrupole moment Q of −132 mb (Stone, IAEA, INDC(NDS)-0833, 2021). A site's number counts its element's sites in the structure's order.", "The isomer shift is against CaSnO₃ or SnO₂, from the density at the nucleus by a straight line that is fitted to the measured shifts of 27 sites. How well it ranks similar crystals hasn't been tested.", "Spin–orbit coupling is left out, which can move the gradients at and beside Pt and Sn. In our tests it moved some heavy elements' by next to nothing, and Bi's in Bi₂Se₃ by over half."], "values": {"sites": {"Sn1": {"isomer_shift_mm_per_s": 1.91, "quadrupole_splitting_mm_per_s": -0.39, "Vzz_1e21_V_per_m2": 4.74, "asymmetry": 0, "Vzz_axis": "along c (towards a neighbouring Pt)"}, "Sn2": {"isomer_shift_mm_per_s": 1.89, "quadrupole_splitting_mm_per_s": -0.78, "Vzz_1e21_V_per_m2": 9.38, "asymmetry": 0, "Vzz_axis": "along c"}}, "mean_isomer_shift_mm_per_s": 1.9}, "structure": {"cell": {"a": 4.296, "c": 27.932}, "sites": [["Pt", "3a", 0, 0, 0], ["Pt", "6c", 0, 0, 0.0985], ["Sn", "6c", 0, 0, 0.1999], ["Sn", "6c", 0, 0, 0.3799]], "relaxed_in": "r²SCAN", "starting_structure": "a calculated one from the Alexandria database"}, "ground_state": {"method": "r²SCAN", "program": "dft", "energy_above_hull_meV_per_atom": 14, "magnetic_order": "none"}, "notes_on_the_results": {"notes": ["By Löwdin's projections, Sn1's valence shell holds 1.45 s and 2.53 p electrons, of which the p orbital along the axis of Vzz holds 0.83 electrons, and the two across it 0.85 each on average; Sn2's valence shell holds 1.52 s and 2.56 p electrons, of which the p orbital along the axis of Vzz holds 0.78 electrons, and the two across it 0.89 each on average. These counts move charge from anions to cations, so they compare only between sites with like neighbours, and to about 0.03 electron. In our tests an imbalance of under 0.2 electron followed the gradient poorly. In a few test crystals an s electron was worth about +3.6 mm/s of shift, and a p electron −0.4."]}, "run_times": {"this_property": ["r²SCAN single point with electric field gradients (7 atoms, 3,200 k-points): 9 s on 16 vCPUs (AMD EPYC).", "r²SCAN single point with electric field gradients (7 atoms, 1,350 k-points): 19 s on 4 vCPUs (AMD EPYC).", "r²SCAN single point (7 atoms, 722 k-points): 15 s on 4 vCPUs (AMD EPYC).", "Together these used 4.7 vCPU-minutes."]}}